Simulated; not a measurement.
{"formula": "Ce2YN3", "space_group": "Immm", "property": "magnetic ground state among collinear orders", "method": {"name": "r²SCAN", "program": "dft", "known_error": "On compounds of Ce, Yb and the actinides in our tests, it told rightly whether a magnet has a net moment or is an antiferromagnet in 29 of 41, and gave moments to 30 of 43 that have no magnetic order. Its competing phases and elements may have used any of our builds. Put on one zero, their energies agreed within 0.13 meV per atom in nine of ten, but about one magnetic run in fifty ended in another state."}, "notes": ["The moments are spins alone, and a site's is that within a sphere whose radius is about 0.4 of its atom's shortest bond.", "A label such as N1 counts that element's sites, in the structure's order.", "The polarisation is averaged over about 0.1 eV.", "r²SCAN leaves the 4f electron of trivalent Ce at the Fermi level, which can make an insulator a metal. A partly filled 4f shell has several states in r²SCAN, and a calculation can end in one that is up to 0.1 eV per atom above the lowest.", "r²SCAN can give a metal moments that are too large, or that the real one lacks, and can choose the wrong order.", "The moment on Ce is the spin alone, without the orbital moment, which opposes the spin and is usually larger."], "caution": "Some of these results are doubtful; see the notes after them.", "structure": {"cell": {"a": 3.548, "b": 5.015, "c": 10.665}, "sites": [["Ce", "4i", 0, 0, 0.3337], ["Y", "2a", 0, 0, 0], ["N", "2d", 0.5, 0, 0.5], ["N", "4j", 0.5, 0, 0.1634]], "relaxed_in": "r²SCAN", "starting_structure": "a calculated one from the Alexandria database"}, "values": {"magnetic_order": "ferromagnetic", "kind_of_order_is_decided_in_this_method": false, "net_moment_μB_per_formula_unit": 1.34, "magnetisation_T": 0.16, "site_moments_μB": {"Ce": 0.57, "N1": -0.04, "N2": -0.03}, "spin_polarisation_at_fermi_level_percent": 70, "list_of_orders": [{"order": "spins opposed in 2/7 of the Ce–Ce pairs at 3.55 Å, half at 5.02 Å and all at 7.12 Å", "energy_meV_per_magnetic_atom": -0.4}, {"order": "parallel spins", "energy_meV_per_magnetic_atom": 0}, {"order": "spins opposed in 2/7 of the Ce–Ce pairs at 3.55 Å, half at 5.02 Å and none at 7.12 Å", "energy_meV_per_magnetic_atom": 0.8}, {"order": "spins opposed in 1/7 of the Ce–Ce pairs at 3.55 Å, half at 5.02 Å and all at 7.12 Å", "energy_meV_per_magnetic_atom": 0.9}, {"order": "spins opposed in 3/7 of the Ce–Ce pairs at 3.55 Å, all at 5.02 Å and none at 7.12 Å", "energy_meV_per_magnetic_atom": 4.3}]}, "ground_state": {"method": "r²SCAN", "program": "dft", "energy_above_hull_meV_per_atom": 19}, "notes_on_the_results": {"notes": ["By their coarse meshes of k-points, the list's energies can be several meV off.", "The magnetic order is undecided, since the lowest states are too close to rank with confidence. One of them has opposed spins and no net moment, and the values are for another. The pairs that N bridges at over 140° are Ce–N–Ce at 5.02 Å (179 to 180°).", "No state is clearly lower than this one, of those found from 13 collinear starts. The list's distances and energies, per Ce, are from rougher runs with fewer k-points, on the structure relaxed from parallel spins. With the full k-points, and relaxed only where that promised a gain, the best other state lies 0.2 meV per Ce lower. That is so slight that parallel spins are shown by convention. The list leaves out further states, from +5.8 up."]}}